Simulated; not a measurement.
{"subject": "Diffusion of one O adatom on bare TiN(100)", "series": ["Adatoms on bare TiN(100), in which the adatom changes", "O adatoms on bare faces of compounds and semiconductors, in which the substrate changes"], "substrate": "The cell has Ti₃₆N₃₆ and one adatom, in 8.96 × 8.96 Å at 90°, and is 21.9 Å high. The slab was cut from the bulk crystal, with 4 atomic layers. The lowest 2 are held at the bulk's places. Its lattice constants are r²SCAN+rVV10's. The clean slab was relaxed in each semilocal method, also from one random shake, which found nothing lower by over 0.02 eV.", "method": {"r²SCAN+rVV10": "Plane-wave PAW in the DFT code, with a cutoff of 570 eV (the middle of a smooth one), 4 × 4 k-points shifted off Γ, Gaussian smearing of 0.15 eV extrapolated to zero, and a dipole correction. Sites and saddles were run without spin, unless a test of each found a lower magnetic state. Each site and saddle is converged to 0.03 eV/Å on DFT's own forces, and each saddle's DFT curvature along its path is negative or nearly zero, unless a doubt says otherwise. Forces had an SCF tolerance of 1e-6 eV an atom, which is looser than the default. Each energy had the default, and the program's search for lower electronic states.", "rev-vdW-DF2": "Converged in the same way in the same cell, with a cutoff of 510 eV. r²SCAN+rVV10's points didn't give its barriers, so it had a search of its own, from those paths.", "RPBE": "Converged in the same way in the same cell, with a cutoff of 510 eV. r²SCAN+rVV10's points didn't give its barriers, so it had a search of its own, from those paths.", "search": "The learned potential PET-MAD-S v1.6.0, corrected to this case's 26 r²SCAN+rVV10 points, proposed the structures. From 6 unlike places it found 2 sites and traced 1 path between sites. Exchange with the surface's atoms isn't covered. Every energy here is DFT's, but which sites a saddle joins, and the stability of each point in other directions, rest on that corrected potential.", "left_out": "The energies have no zero-point or thermal part, and no spin–orbit coupling. The cell is neutral, and the surface has no defects but those named."}, "known_errors": ["Against 87 measured barriers on flat faces, mostly of metals, r²SCAN+rVV10's median error is 26% (0.08 eV), more often too high than too low, which misses our mark of 20%. Between cases that share an adatom or a substrate and differ by over 0.1 eV, it has the right order in 169 of 186 pairs, with a mean error of 47% of the mean difference. The measurements have errors too, and those of different laboratories sometimes differ severalfold. Only 9 of them aren't on metals (Ge(001), Si(001), TiO2(110), graphene), and there the median error is 31% (0.09 eV), or 26% in PBEsol.", "Against 26 measured adsorption energies of metal atoms, nearly all on metals, r²SCAN+rVV10's median error is 26% (0.53 eV; always guessing the measured median gives 15%), and it binds too strongly in 21. That misses our mark of 10%.", "A harder search from other starts, begun on another potential, was made for 19 random cases of this sort (4 slower ones, on the less symmetric faces above all, had not ended, and may do worse). It changed 1 of 18 barriers by over 0.03 eV (+0.12 eV), and 3 more had a value in only one of the searches. Rearranged structures are only met by chance, and it met one over 0.1 eV below the usual search's lowest in 4 of those cases. In one its lowest site was 0.1 eV (3%) lower.", "Thicker or wider slabs of this sort weren't tried with an adatom."], "meanings": "An adsorption energy is from the clean slab and the free atom, and is negative where the atom binds. A barrier for hopping is the highest saddle on the lowest route that was found from the adatom's lowest site to a copy of it, less that site's energy. A structure counts as rearranged, and not as a site, if an atom of the slab has left its place, or if the adatom lies over 2 Å below where it would touch the slab from above (by covalent radii).", "doubts": ["Some of these results are doubtful; see the notes after them."], "energies_eV": {"barrier for hopping, in the easiest direction": {"RPBE": 1.073}, "adsorption energy": {"r²SCAN+rVV10": -6.107, "rev-vdW-DF2": -6.105, "RPBE": -5.817}}, "not_found": ["r²SCAN+rVV10 has no barrier for hopping in the easiest direction, as it didn't converge on a saddle at the top of the path.", "rev-vdW-DF2 has no barrier for hopping in the easiest direction, as it didn't converge on a saddle at the top of the path."], "agreement_between_methods": ["The adsorption energy spans 0.290 eV among these 3 methods, or 5% of their mean size.", "They agree on the sign of each energy that more than one of them gives."], "rates_per_second": {"about": "At 25, 100, 250 and 400 °C, for crossing one copy of that saddle from the site that its barrier counts from, by transition-state theory with no tunnelling or recrossing. The prefactors haven't been checked against measurements, and an error of 0.1 eV in a barrier changes a rate 49-fold at 25 °C and 5.6-fold at 400 °C.", "hopping, in the easiest direction": {"prefactor": "6.2e12, 7.8e12, 1.1e13, 1.4e13 (assumed to be kT/h, so these rates may be tenfold off or more)", "RPBE": "4.5e-6, 2.5e-2, 5.0e2, 1.3e5"}}, "sites_and_saddles_in_r²SCAN+rVV10": {"lowest site": {"nearest_neighbours_A": "1 Ti at 1.63", "height_over_the_clean_slab's_outermost_atom_A": 2.1, "most_displaced_atom_of_the_slab": "Ti, by 0.63 Å", "adatom's_Bader_charge_e": -0.95, "adatom's_Hirshfeld_moment_muB": 0.0, "change_in_the_work_function_eV": 1.28, "atoms_around_the_adatom_A": "O 0.00 0.00 0.00; Ti 0.00 0.00 -1.63; N 1.51 1.51 -2.15; N 1.51 -1.51 -2.15; N -1.51 1.51 -2.15; N -1.51 -1.51 -2.15; Ti 2.98 0.00 -2.26; Ti 0.00 2.98 -2.26; Ti 0.00 -2.98 -2.26; Ti -2.98 0.00 -2.26"}}, "in_the_other_searches": {"rev-vdW-DF2": {"lowest site": {"nearest_neighbours_A": "1 Ti at 1.65", "size_of_the_adatom's_moment_muB": 0.0}}, "RPBE": {"lowest site": {"nearest_neighbours_A": "1 Ti at 1.65", "size_of_the_adatom's_moment_muB": 0.0}, "saddle of the easiest hop": {"nearest_neighbours_A": "2 Ti at 1.94", "size_of_the_adatom's_moment_muB": 0.0}}}, "clean_surface": {"work_function_eV": {"r²SCAN+rVV10": 2.79, "rev-vdW-DF2": 3.18, "RPBE": 2.71}, "top_layer's_d_band_centre_from_the_Fermi_level_eV": {"r²SCAN+rVV10": {"Ti": 0.83}}}, "free_atom": {"moment_muB": {"r²SCAN+rVV10": 2.0, "rev-vdW-DF2": 2.0, "RPBE": 2.0}}, "notes_on_the_results": {"doubts": ["For the lowest site and clean slab, the program warned in r²SCAN+rVV10 that it couldn't rule out a lower magnetic state.", "For the lowest site, the program warned in RPBE that some electron density remains in the middle of the vacuum."]}, "run_times": ["r²SCAN+rVV10 relaxation of a clean slab (72 atoms): 568 s on 16 vCPUs (AMD EPYC).", "search for sites and paths on the learned potential PET-MAD-S v1.6.0 (73 atoms): 122 s on 8 vCPUs (AMD EPYC).", "r²SCAN+rVV10 single points that steer the search in the DFT code (73 atoms): 423 s on 16 vCPUs (Intel Xeon).", "search for sites and paths on the learned potential PET-MAD-S v1.6.0, corrected to the DFT points so far, 10 runs (73 atoms): 75 to 435 s each on 8 vCPUs (AMD EPYC, Intel Xeon).", "r²SCAN+rVV10 points that settle a minimum, and its search for lower states, in the DFT code (73 atoms): 1,291 s on 16 vCPUs (Intel Xeon 6975P-C).", "r²SCAN+rVV10 points that settle a saddle, and its search for lower states, in the DFT code, 2 runs (73 atoms): 545 to 747 s each on 16 vCPUs (Intel Xeon, Intel Xeon 6975P-C).", "r²SCAN+rVV10 single point of a clean slab, with the search for lower states, in the DFT code (72 atoms): 1,481 s on 16 vCPUs (AMD EPYC).", "r²SCAN+rVV10 states of a free atom in the DFT code (1 atoms): 51 s on 8 vCPUs (AMD EPYC).", "rev-vdW-DF2 relaxation of a clean slab, 2 runs (72 atoms): 22 to 269 s each on 16 vCPUs (AMD EPYC).", "rev-vdW-DF2 single point of a clean slab, with the search for lower states, in the DFT code (72 atoms): 230 s on 16 vCPUs (AMD EPYC).", "rev-vdW-DF2 states of a free atom in the DFT code (1 atoms): 38 s on 8 vCPUs (AMD EPYC).", "rev-vdW-DF2 points that settle a minimum, and its search for lower states, in the DFT code (73 atoms): 730 s on 16 vCPUs (Intel Xeon).", "rev-vdW-DF2 single points that steer the search in the DFT code (73 atoms): 137 s on 16 vCPUs (AMD EPYC).", "rev-vdW-DF2 points that settle a saddle, and its search for lower states, in the DFT code, 2 runs (73 atoms): 522 to 547 s each on 16 vCPUs (Intel Xeon, Intel Xeon 6975P-C).", "RPBE relaxation of a clean slab, 2 runs (72 atoms): 26 to 219 s each on 16 vCPUs (AMD EPYC).", "RPBE single point of a clean slab, with the search for lower states, in the DFT code (72 atoms): 207 s on 16 vCPUs (AMD EPYC).", "RPBE states of a free atom in the DFT code (1 atoms): 16 s on 8 vCPUs (AMD EPYC).", "RPBE points that settle a minimum, and its search for lower states, in the DFT code (73 atoms): 326 s on 16 vCPUs (Intel Xeon).", "RPBE single points that steer the search in the DFT code (73 atoms): 108 s on 16 vCPUs (AMD EPYC).", "RPBE points that settle a saddle, and its search for lower states, in the DFT code (73 atoms): 523 s on 16 vCPUs (Intel Xeon)."]}